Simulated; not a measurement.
{"material": "amorphous Sb₅₃Se₄₇", "nominal_atomic_percent": {"Sb": 53.0, "Se": 47.0}, "how_its_cells_were_made": "A learned potential (a NEP) cooled 6 melts of about 100 atoms (starting temperature 1200 K) at 0.7 K/ps, under 0.3 GPa, and another, PET-MAD, annealed them. VASP, in r²SCAN+rVV10 without spin, then relaxed each glass's atoms and volume at 0 K. The melts were cooled under a load, which was chosen to bring six trial glasses near their measured densities. So fast a quench leaves more disorder than a real glass has, and the composition may really crystallise or unmix.", "cell": "Number 4 of 6. One cell's values scatter about the glass's.", "atoms_in_the_cell": {"Sb": 54, "Se": 48}, "structure": {"method": "A learned potential's quench, last relaxed in r²SCAN+rVV10 by our DFT code.", "cubic_cell_side_angstrom": 14.672, "positions_angstrom": {"Sb": [[9.35, 2.53, 0.22], [7.41, 6.34, 3.74], [8.62, 12.92, 2.69], [10.47, 11.36, 9.53], [0.86, 6.68, 4.96], [13.44, 0.23, 10.59], [3.9, 3.14, 11.38], [8.72, 7.43, 8.28], [4.25, 13.95, 3.89], [6.88, 8.18, 14.39], [8.55, 10.05, 5.46], [14.05, 6.96, 1.53], [2.57, 0.62, 11.97], [14.45, 10.24, 12.63], [13.17, 5.4, 10.84], [7.51, 10.21, 1.77], [0.35, 9.47, 5.89], [11.26, 4.03, 1.77], [4.29, 9.01, 8.86], [2.96, 0.41, 0.2], [12.88, 2.69, 14.4], [5.55, 12.9, 7.31], [10.06, 4.28, 5.76], [6.83, 11.54, 10.88], [2.93, 11.41, 11.29], [9.77, 1.02, 7.77], [5.49, 13.5, 0.03], [7.37, 4.8, 11.98], [2.2, 14.17, 8.51], [14.63, 4.81, 6.97], [10.33, 7.8, 12.6], [7.21, 4.4, 0.17], [10.6, 10.59, 13.95], [5.34, 3.18, 2.13], [9.23, 14.29, 12.33], [1.45, 2.54, 5.29], [6.88, 2.19, 5.45], [2.27, 5.3, 8.68], [8.78, 6.63, 1.22], [13.3, 10.31, 3.66], [5.8, 6.51, 6.77], [2.86, 7.3, 11.82], [10.11, 3.86, 12.47], [0.65, 2.84, 1.2], [12.75, 14.64, 2.91], [12.95, 6.71, 8.33], [0.1, 12.58, 2.46], [2.75, 10.41, 4.57], [0.15, 0.29, 6.65], [3.21, 9.77, 0.3], [13.78, 2.63, 3.58], [13.29, 11.99, 7.07], [6.59, 2.24, 10.87], [4.59, 5.8, 3.24]], "Se": [[4.61, 4.47, 5.73], [10.09, 13.27, 0.75], [1.65, 9.34, 2.41], [8.19, 13.63, 9.99], [0.34, 12.89, 9.96], [9.18, 8.93, 10.53], [5.43, 6.66, 9.41], [14.34, 1.83, 8.74], [3.02, 1.72, 3.32], [4.61, 11.61, 1.76], [10.27, 1.81, 10.91], [8.07, 3.6, 7.38], [11.63, 11.95, 11.8], [13.19, 6.26, 3.89], [1.11, 5.09, 11.09], [8.26, 14.61, 5.96], [3.12, 11.79, 7.65], [6.57, 8.9, 3.9], [12.71, 7.89, 11.63], [1.67, 12.92, 4.55], [10.67, 5.46, 8.63], [4.59, 9.51, 12.12], [8.53, 3.29, 3.72], [13.14, 10.33, 0.14], [7.93, 11.71, 13.17], [1.8, 8.5, 9.75], [7.05, 0.99, 13.09], [4.05, 2.76, 14.6], [10.06, 8.03, 6.12], [11.64, 11.76, 5.08], [11.5, 2.18, 6.18], [1.13, 8.12, 13.61], [3.68, 8.05, 6.47], [4.81, 13.21, 11.35], [1.39, 5.32, 1.27], [12.55, 10.05, 8.62], [4.66, 7.27, 0.6], [11.56, 13.66, 8.32], [3.38, 2.92, 8.83], [9.93, 9.35, 2.07], [13.12, 0.14, 0.32], [6.7, 0.03, 2.12], [5.89, 11.96, 4.98], [4.34, 0.35, 6.35], [0.24, 1.72, 12.25], [7.31, 9.87, 7.7], [12.23, 5.82, 0.06], [1.74, 11.94, 13.6]]}}, "density": {"method": "The volume that VASP's r²SCAN+rVV10 gave after the learned potential's quench.", "known_error": "It was about 4% under the measured density in 32 chalcogenide glasses and films.", "g_per_cm3": 5.45}, "thermal_conductivity": {"method": "Calculated by the harmonic theory of Allen and Feldman, in r²SCAN+rVV10 without spin, by our plane-wave PAW DFT code. That relaxed the cell's atoms again at its volume, to 0.003 eV/Å, and found its force constants by perturbation theory, at 300 eV and Γ. They were interpolated to 4×4×4 wavevectors, with the long-ranged forces of the Born charges. A mode's diffusivity sums its couplings to the others by the heat flux, and we gave that sum's delta function a Gaussian's standard deviation of 0.31 meV, which is four spacings of the lower half of the modes. The modes have Bose–Einstein statistics, and the structure is frozen at every temperature. Anharmonicity, the long free paths of sound waves, any electrons' heat and a film's interfaces are left out.", "known_error": "It usually reads low, and it failed its check on changes. For about 35 chalcogenide glasses and films at room temperature, it gave a median of about 0.75 of the measured value, and 0.6 to 1.15 for eight in ten. Most bulk selenides read about 0.7, as did Ge₂Sb₂Te₅, the best-measured film, while one laboratory's films and two Te-rich glasses mostly read high. It followed the changes among bulk Ge–Ga–Se glasses, but among like tellurides it did worse than assuming none. Other temperatures are unchecked, and many such glasses soften or crystallise below 600 K.", "at_300_k_w_per_m_k": 0.164, "along_x_y_and_z_at_300_k_w_per_m_k": [0.164, 0.166, 0.163], "by_temperature_w_per_m_k": {"100 K": 0.149, "150 K": 0.158, "200 K": 0.162, "250 K": 0.163, "300 K": 0.164, "400 K": 0.165, "500 K": 0.166, "600 K": 0.166}}, "dielectric_response": {"method": "Perturbation theory in r²SCAN+rVV10 by our DFT code, on one shifted k-point, with the ions' part from the harmonic modes at Γ. One soft mode can dominate that part in a cell.", "known_error": "These weren't checked against measurements, and defect levels in a quenched cell's gap can inflate them. In 99 chalcogenide cells the electronic constant was a median 6% above that of a method in VASP, and the static one 9%. In this cell, the program warned that the k-points may be too few for this response.", "electronic_dielectric_constant": 15.6, "static_dielectric_constant": 41.9, "mean_born_charges_e": {"Sb": 2.21, "Se": -2.48}}, "run_times": ["r²SCAN+rVV10 relaxation, perturbation theory with a field and Allen–Feldman sums in our DFT code (102 atoms): 3,297 s on 16 vCPUs (AMD EPYC)."]}